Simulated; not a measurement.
{"material": "amorphous Ta₇₆Ni₁₂Si₁₂", "nominal_atomic_percent": {"Ni": 12.0, "Si": 12.0, "Ta": 76.0}, "how_its_cells_were_made": "The learned potential PET-MAD-S 1.6 cooled 6 melts of about 100 atoms (starting temperature 3000 to 3400 K) at 33 to 38 K/ps, with its pressure corrected to DFT's, to 45% of their starting temperature, and then to 300 K in a few ps. VASP, in r²SCAN at one k-point, without spin, then relaxed each glass's atoms and volume at 0 K. So fast a quench leaves more disorder than a real glass has, and the composition may really crystallise or unmix.", "cells": 6, "density": {"method": "The volume that VASP's r²SCAN gave after the learned potential's quench.", "known_error": "Against 31 measured amorphous metals it was 3% high on average, and its root-mean-square error in a change was 9%.", "g_per_cm3": 14.5}, "resistivity": {"method": "Calculated by the Kubo–Greenwood formula, in r²SCAN without spin, by our plane-wave PAW DFT code, at 500 eV on a shifted 3×3×3 mesh. The formula's delta function is broadened to a half-width of 0.1 eV at 1/e of its height. The cells' conductivities are averaged over the axes and then over the cells. The structure is VASP's relaxed one, with no thermal motion, so the temperature enters only by the Fermi function. Spin–orbit coupling, localisation beyond the cell, and a real sample's impurities, voids and surfaces are left out.", "known_error": "It narrowly missed our bar on 93 measured amorphous metals with under 40% of Mn, Fe and Co. It was about 10% low on average, and the root-mean-square error of the logarithm was 26% (32% among films), against 53% for one constant. By a split made afterwards, the 71 that are based on transition metals give 21% against 28%, with 83% of clearly different pairs in the right order, where our bar is 85%. All ten that measure over 300 µΩ cm came out at 0.4 to 0.7 of that. Only one of the 93 held nitrogen, and none was a boride or phosphide of an early transition metal.", "numerical_tests": "In tests on other cells, a 4×4×4 mesh moved seven resistivities by −2 to +7%. In PBEsol, 200 atoms moved three glasses' by about 1%, and raised a better conductor's by 19%. Our own sum on VASP's matrix elements agreed within 3% in three cells, in r²SCAN and PBEsol.", "cautions": ["Some of these results are doubtful; see the notes after them."], "at_300_k_microohm_cm": 169.0, "its_standard_error_over_the_cells": 4.0, "by_cell_microohm_cm": {"1": 163.0, "2": 185.0, "3": 172.0, "4": 164.0, "5": 161.0, "6": 168.0}, "at_other_broadenings_microohm_cm": {"0.05 eV": 173.0, "0.2 eV": 163.0, "0.4 eV": 155.0}, "notes_on_the_results": {"cautions": ["In cells 1, 2, 5 and 6, the program found no broadening at which the conductivity is level at 300 K.", "Among the checked alloys that were calculated at 100 to 200 µΩ cm, one constant did as well as this method (22%), so a small difference from another such alloy may not be real."]}}, "thermal_conductivity": {"method": "The electrons' part is from the same Kubo–Greenwood sums, in r²SCAN without spin, by our plane-wave PAW DFT code. The vibrations' part is by the harmonic theory of Allen and Feldman, in r²SCAN without spin, by our plane-wave PAW DFT code. That relaxed the atoms of cells 1 and 2 again, and found the force constants by perturbation theory, at 500 eV and Γ with the levels smeared by 0.2 eV. They were interpolated to 4×4×4 wavevectors, and the theory's delta function was given a standard deviation of 0.45 meV. The structure is frozen at every temperature. Anharmonicity and the long free paths of sound waves are left out.", "known_error": "It failed our check on 17 totals from laboratories, with a root-mean-square error of the logarithm of 44%, against 42% for a guess from one resistivity for all. Without one paper's three Fe–Sn films, whose values are indirect, those are 27 and 39%. By a split made afterwards, the seven non-magnetic ones, all bulk glasses of Zr or Pd, give 9 and 15%, but are too few to judge by. The electrons' part has the resistivity's error. In five non-magnetic glasses the vibrations' part was 0.4 to 0.8 of what the measured total leaves after the Wiedemann–Franz law. Only room temperature was compared.", "total_at_300_k_w_per_m_k": 4.9, "electrons_part_at_300_k_w_per_m_k": 4.42, "their_lorenz_number_v2_per_k2": 2.48e-08, "vibrations_part_at_300_k_w_per_m_k": 0.48, "total_by_temperature_w_per_m_k": {"100 K": 1.85, "150 K": 2.63, "200 K": 3.38, "250 K": 4.14, "300 K": 4.9, "400 K": 6.42, "500 K": 7.96, "600 K": 9.52}}, "thermopower": {"method": "The same Kubo–Greenwood sums, in r²SCAN without spin, by our plane-wave PAW DFT code.", "known_error": "It isn't converged in the mesh or the broadening, and halving or doubling that flipped its sign in about a third of 270 alloys. In three papers' nine glasses, eight of them based on Ca or Ga, its sign was right, and its root-mean-square error was 4 µV/K, against 6 for guessing zero. It didn't follow their changes with composition.", "at_300_k_microvolt_per_k": -0.6, "its_standard_error_over_the_cells": 1.0, "at_other_broadenings_microvolt_per_k": {"0.05 eV": -1.9, "0.2 eV": 1.7}}, "density_of_states": {"method": "Our sums over the same levels, in r²SCAN without spin, by our plane-wave PAW DFT code, each broadened by exp(−x²/s²) with s = 0.15 eV, and counting both spins.", "known_error": "It wasn't checked against measurements. A measured Sommerfeld coefficient is larger than the bare one, by the electrons' coupling to vibrations and spins.", "at_the_fermi_level_per_ev_and_atom": 0.74, "bare_sommerfeld_coefficient_mj_per_k2_and_mole_of_atoms": 1.7, "by_depth_below_the_fermi_level_per_ev_and_atom": {"0.5 eV": 0.92, "1 eV": 1.06, "1.5 eV": 1.16, "2 eV": 1.18, "2.5 eV": 1.23, "3 eV": 1.11, "3.5 eV": 0.86, "4 eV": 0.74, "4.5 eV": 0.55, "5 eV": 0.41, "5.5 eV": 0.32, "6 eV": 0.26, "6.5 eV": 0.17, "7 eV": 0.11, "7.5 eV": 0.04, "8 eV": 0.01}}, "thermodynamics": {"method": "Our harmonic sums over the modes of cells 1 and 2, in r²SCAN without spin, by our plane-wave PAW DFT code, at constant volume and with no part for electrons or spins.", "known_error": "They weren't checked against measurements. They leave out anharmonicity, expansion, the glass transition and the configurational entropy.", "heat_capacity_j_per_g_k": {"100 K": 0.114, "150 K": 0.138, "200 K": 0.149, "250 K": 0.155, "300 K": 0.159, "400 K": 0.163, "500 K": 0.165, "600 K": 0.166}, "vibrational_entropy_at_300_k_j_per_k_and_mole_of_atoms": 36.6, "zero_point_energy_mev_per_atom": 29.0}, "run_times": ["r²SCAN ground state and Kubo–Greenwood sums in our DFT code, 6 runs (100 atoms): 209 to 407 s each on 16 vCPUs (AMD EPYC).", "r²SCAN relaxation, perturbation theory and Allen–Feldman sums in our DFT code, 2 runs (100 atoms): 865 to 877 s each on 16 vCPUs (AMD EPYC)."]}